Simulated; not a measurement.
{"material": "amorphous Mg₀.₉La₀.₁O₁.₀₅ on Ge", "family": "amorphous insulators on silicon, germanium and other cubic channels", "design": {"channel": "Ge", "host": "Mg", "guest": "La", "share": 0.1, "nitrogen": 0}, "what": "one periodic stack of amorphous Mg₀.₉La₀.₁O₁.₀₅ and Ge(001), with two interfaces", "formula": "La8Mg67Ge88O95", "method": "A stack is periodic, with two abrupt interfaces on Ge(001), and has no native oxide, interlayer, hydrogen or fixed charge. The insulator has just enough extra anions to take the electrons of the faces' cut bonds. The insulator was melted and quenched between the faces by the learned potential PET-MAD, with every mass set to 25 u, under restraints that keep the channel whole, its back bonds free of anions, the anions apart and the film unpolarised. Then r²SCAN relaxed it for up to about eight steps at one k-point, with the channel's inner planes held, and lined up the two sides by the potentials at their atoms. The insulator's edges are medians over 6 cells of the glass alone, which PET-MAD quenched and r²SCAN relaxed. They are from PBE0 with 1/ε∞ of exact exchange, in one snapshot of PET-MAD's zero-point and 300 K vibrations. The channel's edges are HSE06's at r²SCAN's lattice, with the valence edge raised as spin–orbit coupling raises r²SCAN's. The code is our DFT code, but for the channel's lattice and spin–orbit shift and the glass's ε∞, which are VASP's.", "check_against_measurements": {"summary": "This method failed its check, against internal photoemission from one group on 12 channels and photoemission from seven groups on silicon. Between channels, a change in the insulator's conduction edge over the channel's valence edge was 0.68 eV off (root mean square), where 0.5 was allowed and predicting no change gives 0.70. A change of insulator was 0.69 eV off for electrons, against 0.64, and 0.87 for holes, against 0.92. Without silica, both were about twice as far off as predicting no change. Against internal photoemission, the conduction edges of insulators other than silica lay 0.5 eV too low on silicon, on average, and 0.5 eV too high on germanium. Barriers for holes were 0.7 eV too high on average, and Al₂O₃'s and HfO₂'s on silicon 0.9 to 2.3 eV too high. Nine of the alloy channels weren't compared, SiGe among them. The channel's gap, which the barrier for electrons subtracts, is unchecked, as are the density, the permittivity and the bonds.", "properties": {}}, "caveats": ["The potential feels no long-range field, and it sets where the ions near the interface end up, and so the interface's dipole. Melting eight pairs again in r²SCAN moved their mean barriers by up to 0.7 eV, and the standard errors leave that out.", "A stack has a gap if r²SCAN gives it over 0.3 eV at its one k-point. The others are averaged in, and the mean is unsound if they are the majority.", "By our own rule, a cell is partly crystallised if its cations' strongest Bragg peak is over half a perfect crystal's. Glassy ones have 0.15 to 0.4 of it, and some lie between.", "The hybrid's gaps of these glasses can miss those of real films by about 2 eV either way. Silica's is 9.9 eV against a measured 8.9 (Afanas'ev and Stesmans, 2000)."], "this_stack": {"electron_barrier_ev": 2.622, "hole_barrier_ev": 2.383, "r2scan_gap_at_one_k_point_ev": 1.013}, "mean_of_all_stacks": {"electron_barrier_ev": 2.518, "hole_barrier_ev": 2.481, "percent_with_a_gap": 90.0}, "partly_crystallised": false, "strongest_bragg_peak_of_the_cations": 0.233, "mean_atom_of_the_channel_faces": {"bonds_to_insulator_anions": 2.062, "bonds_to_insulator_cations": 0.375, "bonds_along_the_face": 0.0, "share_with_under_four_bonds": 0.0}, "largest_force_left_ev_angstrom": 0.077, "quench_ps": 14.1, "structure_from_learned_potential": {"lattice_angstrom": [[11.361, 0.0, 0.0], [0.0, 11.361, 0.0], [0.0, 0.0, 32.584]], "sites_fractional": [["Ge", 0.0262, 0.035, 0.4356], ["Ge", 0.2495, 0.2371, 0.4322], ["Ge", 0.9876, 0.5008, 0.4258], ["Ge", 0.2613, 0.7765, 0.4325], ["Ge", 0.4778, 0.9955, 0.4376], ["Ge", 0.7877, 0.275, 0.434], ["Ge", 0.4973, 0.5263, 0.436], ["Ge", 0.7138, 0.7312, 0.4401], ["Ge", 0.135, 0.3804, 0.391], ["Ge", 0.3785, 0.1246, 0.3888], ["Ge", 0.1208, 0.8854, 0.3915], ["Ge", 0.3767, 0.639, 0.3894], ["Ge", 0.6209, 0.3774, 0.3978], ["Ge", 0.884, 0.1324, 0.3899], ["Ge", 0.6207, 0.8804, 0.3957], ["Ge", 0.861, 0.6383, 0.3914], ["Ge", 0.008, 0.2561, 0.3474], ["Ge", 0.2503, 0.0002, 0.3473], ["Ge", 0.998, 0.7547, 0.3495], ["Ge", 0.2553, 0.5062, 0.3483], ["Ge", 0.5049, 0.2546, 0.3498], ["Ge", 0.7514, 0.0014, 0.351], ["Ge", 0.5055, 0.7586, 0.3478], ["Ge", 0.7444, 0.4995, 0.3501], ["Ge", 0.125, 0.125, 0.3051], ["Ge", 0.375, 0.375, 0.3051], ["Ge", 0.125, 0.625, 0.3051], ["Ge", 0.375, 0.875, 0.3051], ["Ge", 0.625, 0.125, 0.3051], ["Ge", 0.875, 0.375, 0.3051], ["Ge", 0.625, 0.625, 0.3051], ["Ge", 0.875, 0.875, 0.3051], ["Ge", 0.0, 0.0, 0.2615], ["Ge", 0.25, 0.25, 0.2615], ["Ge", 0.0, 0.5, 0.2615], ["Ge", 0.25, 0.75, 0.2615], ["Ge", 0.5, 0.0, 0.2615], ["Ge", 0.75, 0.25, 0.2615], ["Ge", 0.5, 0.5, 0.2615], ["Ge", 0.75, 0.75, 0.2615], ["Ge", 0.125, 0.375, 0.2179], ["Ge", 0.375, 0.125, 0.2179], ["Ge", 0.125, 0.875, 0.2179], ["Ge", 0.375, 0.625, 0.2179], ["Ge", 0.625, 0.375, 0.2179], ["Ge", 0.875, 0.125, 0.2179], ["Ge", 0.625, 0.875, 0.2179], ["Ge", 0.875, 0.625, 0.2179], ["Ge", 0.0, 0.25, 0.1743], ["Ge", 0.25, 0.0, 0.1743], ["Ge", 0.0, 0.75, 0.1743], ["Ge", 0.25, 0.5, 0.1743], ["Ge", 0.5, 0.25, 0.1743], ["Ge", 0.75, 0.0, 0.1743], ["Ge", 0.5, 0.75, 0.1743], ["Ge", 0.75, 0.5, 0.1743], ["Ge", 0.125, 0.125, 0.1307], ["Ge", 0.375, 0.375, 0.1307], ["Ge", 0.125, 0.625, 0.1307], ["Ge", 0.375, 0.875, 0.1307], ["Ge", 0.625, 0.125, 0.1307], ["Ge", 0.875, 0.375, 0.1307], ["Ge", 0.625, 0.625, 0.1307], ["Ge", 0.875, 0.875, 0.1307], ["Ge", 0.0109, 0.9863, 0.0851], ["Ge", 0.2495, 0.2501, 0.0847], ["Ge", 0.0029, 0.5003, 0.0828], ["Ge", 0.2538, 0.7438, 0.0851], ["Ge", 0.4985, 0.9979, 0.0859], ["Ge", 0.7551, 0.2462, 0.0877], ["Ge", 0.5069, 0.4918, 0.089], ["Ge", 0.758, 0.7448, 0.0878], ["Ge", 0.1285, 0.3727, 0.0375], ["Ge", 0.3813, 0.1292, 0.0402], ["Ge", 0.1369, 0.8601, 0.0351], ["Ge", 0.3775, 0.6045, 0.0462], ["Ge", 0.6299, 0.3693, 0.0447], ["Ge", 0.8822, 0.1181, 0.0468], ["Ge", 0.6285, 0.8647, 0.0474], ["Ge", 0.883, 0.6352, 0.0383], ["Ge", 0.0099, 0.2229, 0.9991], ["Ge", 0.2456, 0.0169, 0.9941], ["Ge", 0.0148, 0.732, 0.9829], ["Ge", 0.2878, 0.4674, 0.9954], ["Ge", 0.5136, 0.2504, 0.9962], ["Ge", 0.7351, 0.0114, 0.0079], ["Ge", 0.5179, 0.7201, 0.008], ["Ge", 0.7405, 0.5093, 0.0029], ["O", 0.9588, 0.6198, 0.8642], ["O", 0.7779, 0.5222, 0.7933], ["O", 0.1104, 0.1066, 0.9801], ["Mg", 0.7271, 0.7766, 0.623], ["Mg", 0.2603, 0.6129, 0.7237], ["O", 0.7205, 0.9935, 0.5355], ["O", 0.5966, 0.6767, 0.7448], ["Mg", 0.351, 0.4352, 0.7949], ["O", 0.4808, 0.207, 0.6952], ["O", 0.3724, 0.4279, 0.8713], ["Mg", 0.9052, 0.1868, 0.5296], ["Mg", 0.5759, 0.2042, 0.8544], ["La", 0.0507, 0.6575, 0.7995], ["O", 0.591, 0.8157, 0.8259], ["La", 0.9072, 0.2633, 0.6297], ["Mg", 0.6521, 0.2639, 0.6938], ["O", 0.5748, 0.071, 0.8133], ["O", 0.3672, 0.7369, 0.6996], ["Mg", 0.8337, 0.868, 0.9216], ["O", 0.3532, 0.901, 0.4496], ["O", 0.7325, 0.7831, 0.4908], ["La", 0.7953, 0.9905, 0.6907], ["O", 0.7182, 0.1672, 0.891], ["O", 0.4419, 0.9802, 0.7417], ["Mg", 0.7797, 0.0455, 0.5885], ["O", 0.2062, 0.9509, 0.6966], ["O", 0.9013, 0.3435, 0.8764], ["O", 0.8324, 0.914, 0.621], ["O", 0.9657, 0.3382, 0.7726], ["O", 0.5448, 0.9689, 0.902], ["O", 0.5477, 0.2642, 0.5319], ["O", 0.4515, 0.791, 0.966], ["O", 0.8859, 0.3934, 0.4485], ["O", 0.1731, 0.4765, 0.7968], ["Mg", 0.4164, 0.1438, 0.5275], ["La", 0.7574, 0.6908, 0.8465], ["Mg", 0.1533, 0.116, 0.6822], ["Mg", 0.461, 0.7799, 0.5856], ["Mg", 0.3124, 0.1845, 0.8268], ["O", 0.6812, 0.1273, 0.7317], ["O", 0.4128, 0.1872, 0.877], ["Mg", 0.2392, 0.5142, 0.8919], ["Mg", 0.1146, 0.3889, 0.7466], ["O", 0.9817, 0.9775, 0.483], ["Mg", 0.0694, 0.6854, 0.509], ["O", 0.5419, 0.5147, 0.5428], ["O", 0.6708, 0.2974, 0.816], ["O", 0.7275, 0.7392, 0.9169], ["Mg", 0.423, 0.3825, 0.5177], ["Mg", 0.0763, 0.3667, 0.8305], ["O", 0.385, 0.8894, 0.6223], ["O", 0.7674, 0.222, 0.5659], ["O", 0.3724, 0.3449, 0.9767], ["Mg", 0.8268, 0.4173, 0.7392], ["Mg", 0.4155, 0.6322, 0.5227], ["Mg", 0.7361, 0.5106, 0.6616], ["Mg", 0.1256, 0.0249, 0.8356], ["O", 0.506, 0.6529, 0.902], ["Mg", 0.0737, 0.895, 0.7313], ["O", 0.817, 0.9177, 0.8639], ["O", 0.3233, 0.2649, 0.4787], ["O", 0.4479, 0.8058, 0.5249], ["Mg", 0.6491, 0.9577, 0.8524], ["Mg", 0.1905, 0.7028, 0.5833], ["Mg", 0.0845, 0.9965, 0.9321], ["O", 0.2622, 0.984, 0.9404], ["O", 0.0357, 0.621, 0.9462], ["O", 0.6337, 0.8627, 0.6684], ["O", 0.8352, 0.5715, 0.7104], ["O", 0.1367, 0.204, 0.8237], ["O", 0.9608, 0.0543, 0.5637], ["O", 0.1997, 0.1048, 0.6233], ["O", 0.4371, 0.1265, 0.591], ["Mg", 0.54, 0.7427, 0.6941], ["Mg", 0.3813, 0.0273, 0.8956], ["O", 0.0842, 0.5806, 0.558], ["O", 0.7885, 0.2061, 0.4817], ["Mg", 0.2963, 0.0038, 0.5888], ["O", 0.2155, 0.7468, 0.4831], ["O", 0.6126, 0.6182, 0.458], ["O", 0.1914, 0.8682, 0.5607], ["O", 0.9516, 0.7725, 0.5403], ["Mg", 0.6614, 0.1429, 0.5139], ["Mg", 0.0669, 0.7319, 0.8941], ["O", 0.8057, 0.5128, 0.5392], ["Mg", 0.5668, 0.8068, 0.9196], ["O", 0.0823, 0.8401, 0.8421], ["O", 0.148, 0.7414, 0.744], ["Mg", 0.0386, 0.2523, 0.9009], ["La", 0.4919, 0.0221, 0.6672], ["O", 0.3989, 0.5117, 0.4771], ["Mg", 0.7188, 0.1522, 0.7887], ["O", 0.3873, 0.2622, 0.7792], ["Mg", 0.3122, 0.8605, 0.7404], ["O", 0.5567, 0.261, 0.9435], ["Mg", 0.1866, 0.2289, 0.5174], ["O", 0.3572, 0.7928, 0.7939], ["O", 0.6793, 0.5008, 0.8732], ["La", 0.9909, 0.6523, 0.6774], ["Mg", 0.764, 0.6589, 0.7535], ["Mg", 0.0893, 0.9812, 0.5325], ["O", 0.6284, 0.3794, 0.6144], ["O", 0.031, 0.3099, 0.5293], ["O", 0.1281, 0.1489, 0.4539], ["Mg", 0.969, 0.4935, 0.9077], ["O", 0.9737, 0.1003, 0.6675], ["O", 0.6394, 0.4038, 0.7304], ["Mg", 0.6768, 0.3917, 0.5553], ["Mg", 0.6756, 0.6297, 0.532], ["Mg", 0.1706, 0.3944, 0.666], ["O", 0.9509, 0.8536, 0.6925], ["O", 0.1344, 0.7504, 0.6361], ["O", 0.6819, 0.1149, 0.6386], ["Mg", 0.7853, 0.3068, 0.9227], ["Mg", 0.4077, 0.3174, 0.9154], ["O", 0.1142, 0.4035, 0.8898], ["O", 0.2381, 0.6937, 0.8839], ["O", 0.8724, 0.7635, 0.7863], ["Mg", 0.002, 0.1666, 0.7837], ["Mg", 0.789, 0.4043, 0.8387], ["Mg", 0.5005, 0.7009, 0.793], ["Mg", 0.8599, 0.0939, 0.8686], ["O", 0.3287, 0.368, 0.6463], ["Mg", 0.26, 0.8181, 0.8416], ["O", 0.8324, 0.6319, 0.6255], ["Mg", 0.6206, 0.4353, 0.7879], ["O", 0.8626, 0.0916, 0.8087], ["O", 0.7782, 0.4652, 0.952], ["Mg", 0.5014, 0.1412, 0.7547], ["O", 0.2567, 0.0635, 0.528], ["O", 0.6317, 0.7568, 0.5727], ["O", 0.2825, 0.333, 0.5561], ["O", 0.0533, 0.9991, 0.7775], ["O", 0.9993, 0.8447, 0.9406], ["Mg", 0.5068, 0.5253, 0.8638], ["Mg", 0.3029, 0.8839, 0.5116], ["Mg", 0.4612, 0.9365, 0.8021], ["O", 0.2798, 0.5495, 0.9506], ["Mg", 0.9136, 0.6263, 0.5724], ["O", 0.5211, 0.0426, 0.4873], ["Mg", 0.6307, 0.0906, 0.9347], ["O", 0.366, 0.4785, 0.7323], ["Mg", 0.3575, 0.6876, 0.929], ["La", 0.0307, 0.9356, 0.6245], ["O", 0.0267, 0.556, 0.4736], ["Mg", 0.5272, 0.5284, 0.7209], ["Mg", 0.6588, 0.5818, 0.9263], ["O", 0.8097, 0.3483, 0.6793], ["Mg", 0.8552, 0.8941, 0.518], ["O", 0.574, 0.5903, 0.6649], ["Mg", 0.3555, 0.3106, 0.7148], ["Mg", 0.1285, 0.4173, 0.569], ["O", 0.302, 0.9925, 0.8419], ["Mg", 0.2711, 0.822, 0.6609], ["O", 0.6185, 0.6076, 0.9861], ["O", 0.1815, 0.2686, 0.7089], ["Mg", 0.9352, 0.4424, 0.5078], ["O", 0.7695, 0.9866, 0.9561], ["O", 0.3518, 0.6434, 0.5795], ["O", 0.9439, 0.2639, 0.9526], ["O", 0.0261, 0.0827, 0.8867], ["La", 0.4601, 0.4959, 0.6168], ["Mg", 0.3053, 0.2381, 0.6083], ["O", 0.4922, 0.5342, 0.8052], ["Mg", 0.5936, 0.2144, 0.5981], ["O", 0.6187, 0.1121, 0.996], ["Mg", 0.921, 0.9188, 0.8111], ["Mg", 0.6054, 0.8734, 0.5248], ["O", 0.0604, 0.3862, 0.6219], ["O", 0.1244, 0.5154, 0.7047]]}, "structure_after_r2scan": {"lattice_angstrom": [[11.361, 0.0, 0.0], [0.0, 11.361, 0.0], [0.0, 0.0, 32.584]], "sites_fractional": [["Ge", 0.0219, 0.0322, 0.436], ["Ge", 0.2441, 0.2338, 0.4323], ["Ge", 0.9825, 0.4977, 0.427], ["Ge", 0.257, 0.7746, 0.4328], ["Ge", 0.4715, 0.9918, 0.4378], ["Ge", 0.7829, 0.2724, 0.4341], ["Ge", 0.4953, 0.525, 0.4365], ["Ge", 0.7105, 0.7278, 0.4408], ["Ge", 0.1315, 0.38, 0.3923], ["Ge", 0.3749, 0.1231, 0.3892], ["Ge", 0.1182, 0.8834, 0.3917], ["Ge", 0.3744, 0.6371, 0.3903], ["Ge", 0.6167, 0.3746, 0.3986], ["Ge", 0.8811, 0.1315, 0.3904], ["Ge", 0.6174, 0.8777, 0.3967], ["Ge", 0.8591, 0.6352, 0.3918], ["Ge", 0.0068, 0.2546, 0.3475], ["Ge", 0.2485, 0.9979, 0.3471], ["Ge", 0.9957, 0.7527, 0.3491], ["Ge", 0.2529, 0.5043, 0.3483], ["Ge", 0.5024, 0.2525, 0.3493], ["Ge", 0.7495, 0.9995, 0.3507], ["Ge", 0.5029, 0.7565, 0.3478], ["Ge", 0.7417, 0.4972, 0.3501], ["Ge", 0.125, 0.125, 0.3051], ["Ge", 0.375, 0.375, 0.3051], ["Ge", 0.125, 0.625, 0.3051], ["Ge", 0.375, 0.875, 0.3051], ["Ge", 0.625, 0.125, 0.3051], ["Ge", 0.875, 0.375, 0.3051], ["Ge", 0.625, 0.625, 0.3051], ["Ge", 0.875, 0.875, 0.3051], ["Ge", 0.0, 0.0, 0.2615], ["Ge", 0.25, 0.25, 0.2615], ["Ge", 0.0, 0.5, 0.2615], ["Ge", 0.25, 0.75, 0.2615], ["Ge", 0.5, 0.0, 0.2615], ["Ge", 0.75, 0.25, 0.2615], ["Ge", 0.5, 0.5, 0.2615], ["Ge", 0.75, 0.75, 0.2615], ["Ge", 0.125, 0.375, 0.2179], ["Ge", 0.375, 0.125, 0.2179], ["Ge", 0.125, 0.875, 0.2179], ["Ge", 0.375, 0.625, 0.2179], ["Ge", 0.625, 0.375, 0.2179], ["Ge", 0.875, 0.125, 0.2179], ["Ge", 0.625, 0.875, 0.2179], ["Ge", 0.875, 0.625, 0.2179], ["Ge", 0.0, 0.25, 0.1743], ["Ge", 0.25, 0.0, 0.1743], ["Ge", 0.0, 0.75, 0.1743], ["Ge", 0.25, 0.5, 0.1743], ["Ge", 0.5, 0.25, 0.1743], ["Ge", 0.75, 0.0, 0.1743], ["Ge", 0.5, 0.75, 0.1743], ["Ge", 0.75, 0.5, 0.1743], ["Ge", 0.125, 0.125, 0.1307], ["Ge", 0.375, 0.375, 0.1307], ["Ge", 0.125, 0.625, 0.1307], ["Ge", 0.375, 0.875, 0.1307], ["Ge", 0.625, 0.125, 0.1307], ["Ge", 0.875, 0.375, 0.1307], ["Ge", 0.625, 0.625, 0.1307], ["Ge", 0.875, 0.875, 0.1307], ["Ge", 0.0055, 0.9899, 0.0849], ["Ge", 0.2518, 0.2479, 0.0869], ["Ge", 0.0019, 0.5019, 0.0849], ["Ge", 0.252, 0.7442, 0.0862], ["Ge", 0.4979, 0.998, 0.086], ["Ge", 0.7547, 0.2461, 0.0888], ["Ge", 0.5054, 0.4943, 0.0896], ["Ge", 0.754, 0.7481, 0.088], ["Ge", 0.1308, 0.3735, 0.0429], ["Ge", 0.3793, 0.1297, 0.0411], ["Ge", 0.131, 0.8596, 0.0374], ["Ge", 0.3769, 0.6088, 0.0469], ["Ge", 0.6308, 0.3711, 0.0469], ["Ge", 0.8785, 0.1242, 0.0453], ["Ge", 0.6265, 0.8676, 0.0456], ["Ge", 0.8785, 0.6334, 0.0407], ["Ge", 0.0165, 0.2349, 0.0022], ["Ge", 0.2355, 0.0162, 0.9983], ["Ge", 0.0043, 0.7335, 0.9867], ["Ge", 0.2839, 0.4653, 0.9997], ["Ge", 0.5138, 0.255, 0.9998], ["Ge", 0.7286, 0.0193, 0.0067], ["Ge", 0.5137, 0.7223, 0.007], ["Ge", 0.738, 0.5103, 0.0045], ["O", 0.934, 0.6153, 0.8708], ["O", 0.7649, 0.5195, 0.7975], ["O", 0.1018, 0.1049, 0.986], ["Mg", 0.7168, 0.7722, 0.6248], ["Mg", 0.2464, 0.605, 0.7282], ["O", 0.7117, 0.9901, 0.5357], ["O", 0.5821, 0.6779, 0.7493], ["Mg", 0.3438, 0.4232, 0.7958], ["O", 0.4681, 0.2052, 0.6991], ["O", 0.3532, 0.4168, 0.8762], ["Mg", 0.8968, 0.1833, 0.5301], ["Mg", 0.5376, 0.206, 0.8456], ["La", 0.0344, 0.6552, 0.8037], ["O", 0.5665, 0.8102, 0.8377], ["La", 0.8893, 0.2608, 0.6307], ["Mg", 0.6402, 0.2628, 0.6962], ["O", 0.5607, 0.0611, 0.8121], ["O", 0.3522, 0.7298, 0.7032], ["Mg", 0.8163, 0.8692, 0.9229], ["O", 0.3469, 0.8991, 0.4506], ["O", 0.7288, 0.7797, 0.4915], ["La", 0.7838, 0.9878, 0.6917], ["O", 0.6742, 0.1534, 0.8855], ["O", 0.427, 0.9743, 0.7436], ["Mg", 0.7686, 0.0407, 0.5889], ["O", 0.1919, 0.9451, 0.6993], ["O", 0.8648, 0.3067, 0.8818], ["O", 0.8212, 0.9102, 0.6219], ["O", 0.9596, 0.3361, 0.7755], ["O", 0.5244, 0.9611, 0.9068], ["O", 0.5388, 0.26, 0.5328], ["O", 0.4409, 0.7818, 0.9648], ["O", 0.8784, 0.3919, 0.4492], ["O", 0.1687, 0.4734, 0.7952], ["Mg", 0.4072, 0.1404, 0.5275], ["La", 0.7457, 0.6896, 0.8494], ["Mg", 0.1416, 0.1112, 0.6833], ["Mg", 0.453, 0.7785, 0.5869], ["Mg", 0.2941, 0.1763, 0.8357], ["O", 0.6703, 0.1225, 0.7322], ["O", 0.3978, 0.1772, 0.8852], ["Mg", 0.2181, 0.5044, 0.8943], ["Mg", 0.1044, 0.3866, 0.7455], ["O", 0.978, 0.9728, 0.4833], ["Mg", 0.0617, 0.6834, 0.5101], ["O", 0.5354, 0.5113, 0.5439], ["O", 0.662, 0.2915, 0.8138], ["O", 0.7115, 0.7354, 0.9194], ["Mg", 0.4149, 0.3787, 0.5179], ["Mg", 0.0746, 0.3636, 0.8281], ["O", 0.3761, 0.8849, 0.6249], ["O", 0.7584, 0.2184, 0.5665], ["O", 0.3706, 0.3426, 0.9818], ["Mg", 0.8169, 0.4131, 0.7414], ["Mg", 0.4098, 0.6294, 0.5237], ["Mg", 0.7267, 0.5101, 0.6657], ["Mg", 0.1071, 0.0174, 0.8404], ["O", 0.492, 0.6332, 0.9047], ["Mg", 0.0599, 0.8915, 0.7346], ["O", 0.7991, 0.9158, 0.8659], ["O", 0.317, 0.2613, 0.4791], ["O", 0.4409, 0.8035, 0.5259], ["Mg", 0.6337, 0.9704, 0.8574], ["Mg", 0.1831, 0.6993, 0.5847], ["Mg", 0.0675, 0.9966, 0.9369], ["O", 0.246, 0.9792, 0.9453], ["O", 0.0245, 0.6187, 0.9521], ["O", 0.6223, 0.8595, 0.6707], ["O", 0.8276, 0.5696, 0.7146], ["O", 0.1227, 0.1981, 0.8281], ["O", 0.9509, 0.0482, 0.5636], ["O", 0.1932, 0.0997, 0.6251], ["O", 0.4268, 0.1226, 0.5914], ["Mg", 0.5265, 0.7432, 0.6974], ["Mg", 0.3641, 0.0171, 0.9008], ["O", 0.0773, 0.5773, 0.5591], ["O", 0.781, 0.2032, 0.4819], ["Mg", 0.2888, 0.9986, 0.5899], ["O", 0.2077, 0.7446, 0.4831], ["O", 0.6112, 0.6141, 0.4592], ["O", 0.1855, 0.8642, 0.5615], ["O", 0.9435, 0.769, 0.5422], ["Mg", 0.6528, 0.1395, 0.5136], ["Mg", 0.0496, 0.7235, 0.8983], ["O", 0.7987, 0.5081, 0.5411], ["Mg", 0.5471, 0.7949, 0.9107], ["O", 0.0671, 0.8325, 0.847], ["O", 0.1298, 0.7341, 0.748], ["Mg", 0.0217, 0.252, 0.9007], ["La", 0.4824, 0.0203, 0.6688], ["O", 0.3962, 0.51, 0.4775], ["Mg", 0.7063, 0.143, 0.7893], ["O", 0.3994, 0.2522, 0.7962], ["Mg", 0.2982, 0.8555, 0.7431], ["O", 0.559, 0.274, 0.947], ["Mg", 0.1777, 0.2249, 0.5166], ["O", 0.3422, 0.7889, 0.7974], ["O", 0.6595, 0.4649, 0.8805], ["La", 0.9801, 0.653, 0.6798], ["Mg", 0.7509, 0.6561, 0.7565], ["Mg", 0.083, 0.9777, 0.5333], ["O", 0.6184, 0.3737, 0.6157], ["O", 0.0226, 0.3058, 0.5284], ["O", 0.1231, 0.1463, 0.4543], ["Mg", 0.945, 0.4803, 0.9179], ["O", 0.9628, 0.0977, 0.6683], ["O", 0.6291, 0.4079, 0.7308], ["Mg", 0.669, 0.3873, 0.5564], ["Mg", 0.67, 0.6256, 0.533], ["Mg", 0.1547, 0.3915, 0.6641], ["O", 0.9373, 0.8506, 0.6958], ["O", 0.1243, 0.7473, 0.6373], ["O", 0.6694, 0.1115, 0.6392], ["Mg", 0.7108, 0.3204, 0.9136], ["Mg", 0.3993, 0.3127, 0.92], ["O", 0.0821, 0.4089, 0.8861], ["O", 0.2221, 0.6846, 0.8875], ["O", 0.8554, 0.7615, 0.791], ["Mg", 0.9905, 0.1614, 0.7867], ["Mg", 0.7814, 0.3916, 0.839], ["Mg", 0.4853, 0.6957, 0.7987], ["Mg", 0.8392, 0.1158, 0.8712], ["O", 0.317, 0.3661, 0.6457], ["Mg", 0.2442, 0.8127, 0.8455], ["O", 0.8236, 0.6281, 0.628], ["Mg", 0.6093, 0.4315, 0.7886], ["O", 0.8505, 0.0927, 0.8117], ["O", 0.7739, 0.4663, 0.9539], ["Mg", 0.4847, 0.1361, 0.7574], ["O", 0.248, 0.0606, 0.5286], ["O", 0.6237, 0.7519, 0.574], ["O", 0.2729, 0.3289, 0.5559], ["O", 0.0398, 0.9929, 0.7819], ["O", 0.9819, 0.8437, 0.9456], ["Mg", 0.4919, 0.5066, 0.8668], ["Mg", 0.2954, 0.8805, 0.512], ["Mg", 0.4468, 0.9311, 0.8047], ["O", 0.2631, 0.537, 0.9536], ["Mg", 0.9065, 0.6228, 0.5744], ["O", 0.5132, 0.0411, 0.4873], ["Mg", 0.6074, 0.0888, 0.9344], ["O", 0.357, 0.4684, 0.7342], ["Mg", 0.3443, 0.6731, 0.9311], ["La", 0.0195, 0.932, 0.6253], ["O", 0.0177, 0.5537, 0.475], ["Mg", 0.5139, 0.5299, 0.7227], ["Mg", 0.645, 0.5766, 0.9288], ["O", 0.8001, 0.3455, 0.6823], ["Mg", 0.8502, 0.8925, 0.5194], ["O", 0.564, 0.5913, 0.6673], ["Mg", 0.3438, 0.3167, 0.7049], ["Mg", 0.1184, 0.4125, 0.5683], ["O", 0.2832, 0.9871, 0.8476], ["Mg", 0.2603, 0.818, 0.6632], ["O", 0.6121, 0.6035, 0.9891], ["O", 0.173, 0.2665, 0.7084], ["Mg", 0.9259, 0.4391, 0.5084], ["O", 0.7626, 0.0008, 0.9548], ["O", 0.3452, 0.6408, 0.5806], ["O", 0.978, 0.3012, 0.9569], ["O", 0.0075, 0.08, 0.8913], ["La", 0.4556, 0.4955, 0.6173], ["Mg", 0.2941, 0.2336, 0.6076], ["O", 0.4806, 0.5269, 0.8087], ["Mg", 0.5833, 0.2097, 0.5981], ["O", 0.6009, 0.1084, 0.9969], ["Mg", 0.9012, 0.9199, 0.8149], ["Mg", 0.5995, 0.8679, 0.5251], ["O", 0.0463, 0.378, 0.6205], ["O", 0.1151, 0.5114, 0.7039]]}, "definitions": "The barrier for holes is the channel's valence edge less the insulator's, and that for electrons is the insulator's conduction edge less the channel's. By our own rule, the glass's valence edge passes over one filled level for every 20 anions, which in oxides usually puts it 0.2 to 0.7 eV under the highest, and with nitrogen can put it further. Its conduction edge passes over up to as many empty levels that are spread over fewer than ten atoms.", "run_times": ["r²SCAN and HSE06 on the channel's crystal in our DFT code (8 atoms): 44 s on 16 vCPUs (Intel Xeon).", "melt, quench and vibrations of the glass with PET-MAD, 6 runs (125 atoms): 1,093 to 1,283 s each on 4 vCPUs (Intel Xeon).", "r²SCAN relaxation of the glass in our DFT code, 6 runs (125 atoms): 181 to 916 s each on 16 vCPUs (AMD EPYC, Intel Xeon).", "levels of the glass in our DFT code, once with HSE06 and twice with dielectric-dependent PBE0, 6 runs (125 atoms): 374 to 967 s each on 16 vCPUs (AMD EPYC, Intel Xeon).", "melt and quench of the insulator on the channel with PET-MAD, 10 runs (258 atoms): 1,084 to 1,801 s each on 16 vCPUs (AMD EPYC).", "r²SCAN relaxation of the stack in our DFT code, 10 runs (258 atoms): 306 to 829 s each on 16 vCPUs (Intel Xeon)."]}